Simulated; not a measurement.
{"formula": "Na2SeO4", "space_group": "Fddd", "property": "effective masses", "method": {"name": "r²SCAN without spin–orbit coupling or phonons, as the bare bands' conductivity masses, averaged over each edge's carriers at 300 K", "program": "The DFT code and BoltzTraP2 26.3.1", "known_error": "We have no test on bands as narrow as its holes', whose masses depend strongly on the functional, and whose real carriers often hop as small polarons, while in our tests the electrons' masses of 12 semiconductors were 8% off HSE06's."}, "notes": ["A carrier's mass is the harmonic mean over directions.", "The distance to the next band is the least at one k-point, among the states within 0.1 eV of the edge.", "Coordinates of k are in the reciprocal axes of the conventional cell.", "The remaining notes are on the crystal's structure and ground state.", "The gap in r²SCAN is typically 20 to 30% too narrow, by our tests."], "caution": "The crystal's structure or ground state is in some doubt; see the notes after the results.", "structure": {"origin_choice": 2, "cell": {"a": 6.091, "b": 10.09, "c": 12.549}, "sites": [["Na", "16f", 0.125, 0.4403, 0.125], ["Se", "8a", 0.125, 0.125, 0.125], ["O", "32h", 0.03, 0.2763, 0.4477]], "relaxed_in": "r²SCAN", "starting_structure": "a measured one from the Crystallography Open Database"}, "values": {"electron_mass_mₑ": 0.54, "electron_masses_by_direction_mₑ": {"along b": 0.51, "along a": 0.52, "along c": 0.61}, "electron_density_of_states_mass_mₑ": 0.54, "effective_density_of_conduction_states_at_300_K_per_cm3": 9.8e+18, "conduction_bottom_at": "Γ", "distance_to_the_next_conduction_band_eV": 1.75, "hole_mass_mₑ": 6.5, "hole_masses_by_direction_mₑ": {"along c": 4.4, "along b": 6.1, "along a": 14}, "hole_density_of_states_mass_mₑ": 11, "effective_density_of_valence_states_at_300_K_per_cm3": 9.8e+20, "valence_top_at": "near k = (0, 0.41, 0)", "distance_to_the_next_valence_band_eV": 0.06}, "ground_state": {"method": "r²SCAN", "program": "dft", "energy_above_hull_meV_per_atom": 0, "magnetic_order": "none"}, "notes_on_the_results": {"notes": ["The remaining notes are on the crystal's structure and ground state.", "Learned potentials relaxed some other structures of this formula and put them higher, and DFT didn't calculate them, so one may still be lower."]}, "run_times": {"this_property": ["r²SCAN single point with band energies, 2 runs (14 atoms, 48 k-points): 5 s (bands at 1 k-point) and 9 s (bands at 57 k-points) on 4 vCPUs (AMD EPYC).", "r²SCAN single point with band energies, 4 runs (14 atoms, 48 k-points): from 8 s (bands at 127 k-points) to 16 s (bands at 320 k-points) on 16 vCPUs (AMD EPYC), summing to 41 s.", "BoltzTraP2, band interpolation and Boltzmann transport (14 atoms, 6 bands, 434 irreducible k-points): 6 s on 4 vCPUs (Intel Xeon).", "Together these used 12 vCPU-minutes."]}}